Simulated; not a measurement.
{"formula": "Sr2GdTaO6", "space_group": "P2_1/c", "property": "electric field gradients and quadrupole couplings", "method": {"name": "r²SCAN", "program": "dft", "known_error": "In our tests on 74 crystals, none a known magnet or with a U, 83 quadrupole couplings lay typically 10% from the measured ones, but small ones can be far off, and in four salts with nearly degenerate d orbitals Fe's Mössbauer splittings were mostly 1.6 to 3 times too large."}, "notes": ["The gradients are for atoms at rest. Vzz is the tensor's principal value of largest size. A coupling is the size of eQVzz/h, for the isotope's tabulated quadrupole moment Q (Stone, IAEA, INDC(NDS)-0833, 2021). A site's number counts its element's sites in the structure's order.", "Spin–orbit coupling is left out, which can move the gradients at and beside Gd and Ta. In our tests it moved some heavy elements' by next to nothing, and Bi's in Bi₂Se₃ by over half.", "The gradient at Gd is less sure than the known error says: in our tests on three metals, Gd's was 0.4 to 1.6 times the measured one.", "The gradients are those of the magnetic state, whose order, uneven filling of the orbitals or slight distortion can give a site a gradient or an asymmetry that the structure's symmetry forbids. Where it makes a site's atoms differ, the largest is given. An NQR line leaves out the hyperfine field of that order, which would split it.", "The remaining notes are on the crystal's structure and ground state.", "In a wide-gap oxide of Ti, V, Nb, Ta, Mo or W, the gap in r²SCAN is typically 0 to 15% below the measured edge of absorption, by our tests.", "r²SCAN can choose the wrong magnetic order, or give one to a crystal that really has none."], "caution": "Some of these results are doubtful; see the notes after them.", "structure": {"cell": {"a": 5.831, "b": 5.932, "c": 10.119, "beta": 124.95}, "sites": [["Sr", "4e", 0.259, 0.0398, 0.7494], ["Gd", "2a", 0, 0, 0], ["Ta", "2d", 0.5, 0, 0.5], ["O", "4e", 0.1819, 0.0278, 0.2679], ["O", "4e", 0.2697, 0.6929, 0.0434], ["O", "4e", 0.3588, 0.2261, 0.0484]], "relaxed_in": "r²SCAN", "starting_structure": "a calculated one from the Materials Project"}, "values": {"sites": {"Sr": {"Vzz_1e21_V_per_m2": -4.86, "asymmetry": 0.15, "isotope": "87Sr", "quadrupole_coupling_size_MHz": 35.8, "highest_NQR_line_MHz": 5.96}, "Gd": {"Vzz_1e21_V_per_m2": 3.59, "asymmetry": 0.24, "isotope": "155Gd", "quadrupole_coupling_size_MHz": 110, "highest_NQR_line_MHz": 55.7}, "Ta": {"Vzz_1e21_V_per_m2": 3.89, "asymmetry": 0.72, "isotope": "181Ta", "quadrupole_coupling_size_MHz": 299, "highest_NQR_line_MHz": 60.4}, "O1": {"Vzz_1e21_V_per_m2": -0.67, "asymmetry": 0.42, "Vzz_axis": "at 63° to its shortest bond (to Ta)", "isotope": "17O", "quadrupole_coupling_size_MHz": 0.414, "highest_NQR_line_MHz": 0.12}, "O2": {"Vzz_1e21_V_per_m2": 1.09, "asymmetry": 0.71, "Vzz_axis": "at 84° to its shortest bond (to Ta)", "isotope": "17O", "quadrupole_coupling_size_MHz": 0.672, "highest_NQR_line_MHz": 0.186}, "O3": {"Vzz_1e21_V_per_m2": -1.02, "asymmetry": 1.0, "isotope": "17O", "quadrupole_coupling_size_MHz": 0.629, "highest_NQR_line_MHz": 0.167}}}, "ground_state": {"method": "r²SCAN", "program": "dft", "energy_above_hull_meV_per_atom": 0, "magnetic_order": "ferromagnetic", "kind_of_order_is_decided_in_this_method": false}, "notes_on_the_results": {"notes": ["By Löwdin's projections, O1's p orbital along the axis of Vzz holds 1.67 electrons, and the two across it 1.66 each on average; O2's p orbital along the axis of Vzz holds 1.66 electrons, and the two across it 1.66 each on average; O3's p orbital along the axis of Vzz holds 1.68 electrons, and the two across it 1.65 each on average. These counts move charge from anions to cations, so they compare only between sites with like neighbours, and to about 0.03 electron. In our tests an imbalance of under 0.2 electron followed the gradient poorly.", "Where the asymmetry is near 1, Vzz's sign and axis say little.", "The remaining notes are on the crystal's structure and ground state.", "The magnetic order is undecided, since the lowest states are too close to rank with confidence.", "The gap depends on the order: in r²SCAN and on the same k-points, another state, with opposed spins and no net moment, has a gap that is 0.14 eV wider."]}, "run_times": {"this_property": ["r²SCAN single point with electric field gradients (20 atoms, 150 k-points, spin-polarised): 38 s on 16 vCPUs (Intel Xeon).", "r²SCAN single point (20 atoms, 150 k-points, spin-polarised): 48 s on 16 vCPUs (Intel Xeon).", "Together these used 23 vCPU-minutes."]}}